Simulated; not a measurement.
{"formula": "TlF5", "space_group": "Cm", "property": "refractive index and optical absorption", "method": {"name": "r²SCAN+rVV10 by independent particles, moved to HSE06's gap, without excitons, local fields, phonons or spin–orbit coupling", "program": "dft", "known_error": "In our tests on 54 crystals with direct gaps over 1.2 eV, it missed the refractive index measured below the gap by 3% on average, while Abbe numbers were about a quarter too high, and absorption near the edge was often only half the measured."}, "notes": ["Local fields would lower the index and the absorption most for light polarised perpendicular to its layers. In our tests on four layered semiconductors, that index less the one within the layers was 0.2 to 0.6 too high, so a large birefringence may be half the real one, and a small one many times too small or of the wrong sign. If p, d or f levels of Tl form a band edge, spin–orbit coupling mixes them, which can brighten a weak or forbidden transition, though not one that parity forbids, and can shrink the spread between polarisations.", "The onsets rest on HSE06's gap, which is too narrow in such halides, and leave out excitons, which lower a real edge and so take back part of that error. In our tests on five, that gap lay from 1.5 eV under the measured edge of absorption to 0.3 above it.", "The remaining notes are on the crystal's structure and ground state.", "The gap of a halide in r²SCAN+rVV10 is typically 25 to 35% too narrow, by our tests."], "structure": {"cell": {"a": 7.962, "b": 3.218, "c": 6.996, "beta": 113.9}, "sites": [["Tl", "2a", 0, 0, 0], ["F", "2a", 0.025, 0, 0.5801], ["F", "2a", 0.3518, 0, 0.7888], ["F", "2a", 0.5102, 0, 0.2173], ["F", "2a", 0.7027, 0, -0.0015], ["F", "2a", 0.8354, 0, 0.4502]], "relaxed_in": "r²SCAN+rVV10", "starting_structure": "a calculated one from the Alexandria database"}, "values": {"refractive_index_at_long_wavelengths": 1.62, "electronic_permittivity": 2.63, "refractive_index_at_589_nm": 1.65, "refractive_index_at_589_nm_by_polarisation": {"at 11° from c": 1.54, "along b": 1.65, "at 34° from a": 1.75}, "birefringence_at_long_wavelengths": 0.19, "birefringence_at_589_nm": 0.204, "abbe_number": 34, "onset_of_direct_absorption_at_1_per_μm_eV": 5.02, "onset_above_band_gap_eV": 0.39, "onset_of_direct_absorption_at_10_per_μm_eV": 5.22, "direct_absorption_at_589_nm_per_μm": 0, "efficiency_of_an_ideal_solar_cell_0.5_μm_thick_by_direct_absorption_percent": 0.0}, "ground_state": {"method": "r²SCAN+rVV10", "program": "dft", "energy_above_hull_meV_per_atom": 87, "magnetic_order": "none"}, "notes_on_the_results": {"notes": ["Every transition is moved up by 1.50 eV, which makes the least direct gap 4.62 eV, as in HSE06. That is also its band gap.", "The transition across r²SCAN+rVV10's least direct gap, at Γ, is forbidden or nearly so: its Kane energy 2|p|²/m is under 0.01 eV. The first transition at that point whose mean Kane energy is 1 eV or more lies 1.64 eV higher.", "Direct absorption that is under 1 per μm, but can still matter in a thick piece, begins at the least direct gap of 4.62 eV.", "Some polarisation reaches 1 per μm at 4.85 eV, and at 5.51 eV all of them do, a spread of 0.66 eV. The first polarisation lies at 35° from a and the last along b, 90° apart. In between, the strongest absorption falls back to 1.4 per μm, at 4.99 eV.", "Up to 12 eV, the mean ε₂, smoothed by 0.1 eV, has peaks of 3.0 at 6.4 eV, 2.1 at 8.9 eV and 0.97 at 9.9 eV."]}, "run_times": {"this_property": ["HSE06 single point with band energies (6 atoms, 81 k-points, bands at 7 k-points): 24 s on 16 vCPUs (Intel Xeon).", "r²SCAN+rVV10 single point with independent-particle optics (6 atoms, 240 k-points, 43 bands, k·p interpolation between the k-points): 39 s on 4 vCPUs (Intel Xeon).", "r²SCAN+rVV10 single point with independent-particle optics (6 atoms, 240 k-points, 1 k-point for the optics, 11 empty bands): 15 s on 4 vCPUs (Intel Xeon).", "Together these used 10 vCPU-minutes."]}}